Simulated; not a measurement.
{"formula": "K2PbSnTe4", "space_group": "I-42m", "property": "effective masses", "method": {"name": "r²SCAN+rVV10 without spin–orbit coupling or phonons, as the bare bands' conductivity masses, averaged over each edge's carriers at 300 K", "program": "The DFT code and BoltzTraP2 26.3.1", "known_error": "Without spin–orbit coupling, masses in compounds of Tl, Pb, Bi, Po or At can be far off, and in our tests on two lead chalcogenides were about four times the measured ones or more."}, "notes": ["A carrier's mass is the harmonic mean over directions.", "The distance to the next band is the least at one k-point, among the states within 0.1 eV of the edge.", "Spin–orbit coupling on its heavy atoms can change the masses markedly.", "Coordinates of k are in the reciprocal axes of the conventional cell.", "The remaining notes are on the crystal's structure and ground state.", "Without spin–orbit coupling, the gap in r²SCAN+rVV10 of a compound of Pb, Bi or Po can be far wider than the real one, as it is in PbTe and Bi₂Te₃.", "With spin–orbit coupling a gap in r²SCAN+rVV10 is usually too narrow, so it needn't be nearer the real one than the gap without."], "values": {"electron_mass_mₑ": 0.36, "electron_masses_by_direction_mₑ": {"in the ab plane": 0.65, "along c": 0.19}, "electron_density_of_states_mass_mₑ": 0.64, "effective_density_of_conduction_states_at_300_K_per_cm3": 1.3e+19, "conduction_bottom_at": "near k = (0, 0, 0.75)", "distance_to_the_next_conduction_band_eV": 1.01, "hole_mass_mₑ": 0.5, "hole_masses_by_direction_mₑ": {"in the ab plane": 1.2, "along c": 0.23}, "hole_density_of_states_mass_mₑ": 1.1, "effective_density_of_valence_states_at_300_K_per_cm3": 2.7e+19, "valence_top_at": "near k = (0, 0, 0.18)", "distance_to_the_next_valence_band_eV": 0.72}, "structure": {"cell": {"a": 8.52, "c": 7.802}, "sites": [["K", "4c", 0, 0.5, 0], ["Pb", "2a", 0, 0, 0], ["Sn", "2b", 0, 0, 0.5], ["Te", "8i", 0.1859, 0.1859, 0.2873]], "relaxed_in": "r²SCAN+rVV10", "starting_structure": "a calculated one from the Alexandria database"}, "ground_state": {"method": "r²SCAN+rVV10", "program": "dft", "energy_above_hull_meV_per_atom": 12, "magnetic_order": "none"}, "run_times": {"this_property": ["r²SCAN+rVV10 single point with band energies, 2 runs (8 atoms, 5×5×5 k-mesh): 23 s (bands at 1 k-point) and 25 s (bands at 27 k-points) on 4 vCPUs (Intel Xeon).", "r²SCAN+rVV10 single point with band energies, 5 runs (8 atoms, 5×5×5 k-mesh): from 19 s (bands at 241 k-points) to 35 s (bands at 320 k-points) on 16 vCPUs (Intel Xeon), summing to 2.2 min.", "BoltzTraP2, band interpolation and Boltzmann transport (8 atoms, 2 bands, 637 irreducible k-points): 10 s on 4 vCPUs (AMD EPYC).", "Together these used 40 vCPU-minutes."]}}